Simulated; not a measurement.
{"conductor": "NbSi2 (C40)", "space_group": "P6_222 (180)", "shape": "a free-standing wire along [10-10]", "atoms_in_the_bare_cut's_repeat": "Nb3Si6", "nominal_diameter_nm_at_r²SCAN's_lattice": 0.45, "series": ["The wires of NbSi2 (C40) along [10-10]"], "about": "The ballistic conductance counts the channels that are open along the current, with the atoms at rest. It's the most that this perfect periodic structure could pass, with ideal contacts, and isn't a resistivity: a real line conducts far less once it's longer than a mean free path, and roughness can scatter its surface's states most.", "method": "Plane-wave PAW DFT in VASP, in r²SCAN, PBEsol, RPBE and PBEsol+SOC, at 450 eV, with the datasets Si and Nb_pv, about 11 Å of vacuum and no dipole correction. The structure is r²SCAN's, and in PBEsol and RPBE it's scaled evenly to that method's own bulk volume, without being relaxed again. PBEsol+SOC adds spin–orbit coupling to PBEsol's converged potential, without further self-consistency. The self-consistent run, which gives the work function, has a Gaussian smearing of 0.06 eV, and k-points that span 60 Å or more. In its fixed potential we took the bands and their slopes at 38 k-points in r²SCAN, on a mesh that is 6 times as fine near the Fermi level. Our own script then continued each level linearly across its cell of that mesh, found the chemical potential at 300 K, and averaged the number of open channels over the electrons' energies. The bulk's values are calculated likewise, along the same direction. The nominal diameter and cross-section are those of a cylinder that holds the conductor's atoms at the bulk's mean volume for an atom. The excess energy is at 0 K, over as much of the bulk crystal as its atoms make. 1 fΩ m² is 10⁻¹⁵ Ω m², and one quantum is 77.5 µS.", "structure_found_by": "Of the round cuts of about this diameter through the crystal, we took the one that breaks the fewest bonds for its girth and keeps near the formula, by a count of bonds and not by DFT. It keeps r²SCAN's bulk lattice along its axis, in the shortest repeat. PBEsol relaxed all its atoms, both as cut and from a shaken start with no symmetry. The shaken one ended no lower, to within 5 meV, so r²SCAN then relaxed the other. Longer repeats and other packings weren't searched, so it needn't be the lowest form, and a real wire might reconstruct or break up. r²SCAN's relaxation has 0.1 eV of smearing, and k-points that span 80 Å or more. With those it also tried a start with parallel moments and one with mixed signs. No moment of 0.1 μB stayed that lowers the cell by 3 meV, so the final runs start with no spin. r²SCAN was also searched again with its final run's settings, from parallel and mixed moments, and the lowest settled state is taken if it's over 3 meV lower, in that method alone and with no further relaxation.", "tests": "Our sums gave free electrons' exact conductance within 1% in one, two and three dimensions, but they can miscount at a node or a small gap, usually upwards, unless the mesh there is very fine. Several metals' bulk conductances are within about 1% of those that a second code, our DFT code, gave by another method, and CoSi's and CuAl2's within 3%. A finer mesh moved most tested bulks' by at most about 1%. In six wires, of Cu, Ru, Mo, NiAl, CoSi and NbAs, a cutoff of 600 eV, 5 Å more vacuum or denser k-points in the self-consistent run moved r²SCAN's conductance by at most 1.3%, its excess energy by 0.2% and its work function by 0.09 eV (2%). Two other settings matter more. ", "lab_check": "The conductance hasn't been checked against measurements. The work functions missed our check, on 24 clean faces of ten elements, in films of 1.5 nm or more, against Derry, Kern and Worth's recommended values (as arXiv:1902.07811 quotes them). On average r²SCAN's were 0.28 eV (5.9%) off, PBEsol's 0.20 eV (4.2%) and RPBE's 0.41 eV (8.7%), mostly too low, where our mark was 5%. Their changes between faces were 38 to 43% off, against a mark of 35%, though about 89% had the right sign.", "doubts": ["Some of these results are doubtful; see the notes after them."], "results": {"r²SCAN": {"ballistic_conductance_along": {"[10-10]": {"in_quanta_of_2e2_over_h": 1.91, "per_area_of_the_cross_section_per_fOhm_m2": 0.937, "the_bulk's_per_fOhm_m2": 0.344, "over_the_bulk's": 2.72, "quanta_with_the_chemical_potential_shifted_by_eV": {"-0.2": 2.45, "-0.1": 2.09, "+0.1": 1.22, "+0.2": 1.7}, "conductivity_over_the_bulk's_if_all_states_had_one_lifetime": 4.69}}, "density_of_states_at_the_chemical_potential_per_eV_and_atom_of_the_conductor": 0.373, "the_bulk's_density_of_states": 0.327, "work_function_eV": 4.58, "excess_energy_eV_per_atom": 1.684, "excess_energy_per_nominal_surface_J_m2": 2.07}, "PBEsol": {"lengths_scaled_by": 0.9958, "ballistic_conductance_along": {"[10-10]": {"in_quanta_of_2e2_over_h": 1.47, "per_area_of_the_cross_section_per_fOhm_m2": 0.726, "the_bulk's_per_fOhm_m2": 0.349, "over_the_bulk's": 2.08, "quanta_with_the_chemical_potential_shifted_by_eV": {"-0.2": 1.87, "-0.1": 2.31, "+0.1": 1.21, "+0.2": 2.01}, "conductivity_over_the_bulk's_if_all_states_had_one_lifetime": 3.19}}, "density_of_states_at_the_chemical_potential_per_eV_and_atom_of_the_conductor": 0.48, "the_bulk's_density_of_states": 0.353, "work_function_eV": 4.56, "excess_energy_eV_per_atom": 1.87, "excess_energy_per_nominal_surface_J_m2": 2.32}, "RPBE": {"lengths_scaled_by": 1.0076, "ballistic_conductance_along": {"[10-10]": {"in_quanta_of_2e2_over_h": 1.7, "per_area_of_the_cross_section_per_fOhm_m2": 0.821, "the_bulk's_per_fOhm_m2": 0.342, "over_the_bulk's": 2.4, "quanta_with_the_chemical_potential_shifted_by_eV": {"-0.2": 1.92, "-0.1": 2.34, "+0.1": 1.15, "+0.2": 1.99}, "conductivity_over_the_bulk's_if_all_states_had_one_lifetime": 3.75}}, "density_of_states_at_the_chemical_potential_per_eV_and_atom_of_the_conductor": 0.482, "the_bulk's_density_of_states": 0.365, "work_function_eV": 4.44, "excess_energy_eV_per_atom": 1.496, "excess_energy_per_nominal_surface_J_m2": 1.81}, "PBEsol+SOC": {"lengths_scaled_by": 0.9958, "ballistic_conductance_along": {"[10-10]": {"in_quanta_of_2e2_over_h": 1.49, "per_area_of_the_cross_section_per_fOhm_m2": 0.735, "the_bulk's_per_fOhm_m2": 0.349, "over_the_bulk's": 2.11, "quanta_with_the_chemical_potential_shifted_by_eV": {"-0.2": 1.86, "-0.1": 2.31, "+0.1": 1.21, "+0.2": 1.65}, "conductivity_over_the_bulk's_if_all_states_had_one_lifetime": 3.2}}, "density_of_states_at_the_chemical_potential_per_eV_and_atom_of_the_conductor": 0.482, "the_bulk's_density_of_states": 0.354}}, "agreement_on_the_conductance_per_area": {"[10-10]": {"range_across_methods_as_percent_of_their_mean": 26, "it_is": "above the bulk's in every method"}}, "inside_the_wire": {"about": "In r²SCAN. The shares of the conductance along [10-10] weigh each state by its projections on the atoms' spheres, which favour d orbitals.", "a_bond_joins_atoms_of_the_ideal_cut_within_A": 3.14, "percent_of_the_bulk's_bonds_lost": 53, "mean_change_in_a_bond's_length_percent": 1.8, "widest_distance_across_between_nuclei_A": 3.3, "percent_of_atoms_that_lost_a_bond": 100, "percent_of_the_conductance_on_those": 100}, "structure_in_r²SCAN": {"repeat_A": [[8.3246, 0.0, 0.0]], "currents'_directions": {"[10-10]": [1.0, 0.0, 0.0]}, "atoms_A": [["Nb", 4.162, 3.472, 6.853], ["Si", 6.743, 3.454, 7.65], ["Si", 1.582, 3.482, 7.65], ["Si", 8.318, 4.721, 6.286], ["Si", 0.006, 2.227, 6.275], ["Nb", 1.984, 3.484, 5.095], ["Nb", 6.341, 3.474, 5.094], ["Si", 4.167, 4.725, 4.638], ["Si", 4.158, 2.237, 4.628]]}, "notes_on_the_results": {"doubts": ["An atom moved by 1.2 Å from the ideal cut, so this has partly rebuilt itself, and may no longer have the named faces or the crystal's packing.", "In PBEsol and PBEsol+SOC the conductance changes by over half within 0.1 eV of the chemical potential, so a small error in the levels would move it much."]}, "run_times": ["r²SCAN relaxation of a bulk crystal, in VASP, 2 runs (9 atoms): 94 to 308 s each on 16 vCPUs (AMD EPYC).", "r²SCAN bands of a bulk crystal, in VASP (9 atoms): 323 s on 32 vCPUs (AMD EPYC).", "PBEsol relaxation of a bulk crystal, in VASP, 2 runs (9 atoms): 70 to 167 s each on 16 vCPUs (AMD EPYC).", "PBEsol bands of a bulk crystal, in VASP (9 atoms): 148 s on 32 vCPUs (AMD EPYC).", "RPBE relaxation of a bulk crystal, in VASP, 2 runs (9 atoms): 39 to 211 s each on 16 vCPUs (AMD EPYC).", "RPBE bands of a bulk crystal, in VASP (9 atoms): 191 s on 32 vCPUs (Intel Xeon).", "PBEsol bands with spin–orbit coupling of a bulk crystal, in VASP (9 atoms): 907 s on 32 vCPUs (AMD EPYC).", "PBEsol relaxation of a wire, in VASP, 2 runs (9 atoms): 165 to 300 s each on 32 vCPUs (Intel Xeon).", "PBEsol relaxation of a wire, in VASP, which ended unfinished (9 atoms): 191 s on 32 vCPUs (AMD EPYC).", "r²SCAN relaxation of a wire, in VASP (9 atoms): 161 s on 32 vCPUs (AMD EPYC).", "r²SCAN single point of a wire, in VASP, 4 runs (9 atoms): 114 to 280 s each on 32 vCPUs (AMD EPYC).", "r²SCAN bands of a wire, in VASP (9 atoms): 196 s on 32 vCPUs (AMD EPYC).", "r²SCAN single point of a bulk crystal, in VASP (9 atoms): 421 s on 16 vCPUs (AMD EPYC).", "PBEsol bands of a wire, in VASP (9 atoms): 128 s on 32 vCPUs (AMD EPYC).", "PBEsol single point of a bulk crystal, in VASP (9 atoms): 136 s on 16 vCPUs (Intel Xeon).", "RPBE bands of a wire, in VASP (9 atoms): 140 s on 32 vCPUs (AMD EPYC).", "RPBE single point of a bulk crystal, in VASP (9 atoms): 113 s on 16 vCPUs (AMD EPYC).", "PBEsol bands with spin–orbit coupling of a wire, in VASP (9 atoms): 447 s on 32 vCPUs (AMD EPYC)."]}